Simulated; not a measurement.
{"material": "amorphous Nb₀.₉Ga₀.₁O₂.₄ on GaN", "family": "amorphous insulators on GaN and silicon carbide", "design": {"channel": "GaN", "host": "Nb", "guest": "Ga", "share": 0.1, "nitrogen": 0}, "what": "one periodic stack of amorphous Nb₀.₉Ga₀.₁O₂.₄ and GaN(0001), with two interfaces", "formula": "Ga123Nb27H18N120O81", "method": "Quenched from the melt with the learned potential PET-MAD, and partly relaxed in r²SCAN with the channel's inner planes held. The barriers use this stack's line-up, HSE06 edges for the channel, and dielectric-dependent PBE0 edges for the vibrating glass. The channel is two mirrored halves, whose backs are capped with hydrogen and face each other across a gap.", "check_against_measurements": {"summary": "Barriers for holes were compared with 18 photoemission values from three groups, mostly of simple oxides on GaN. A change of insulator within one group's values was 0.63 eV off, against 1.03 eV for predicting no change, but among the metal oxides alone it was hardly better than predicting no change. Barriers for electrons failed the same check (1.6 eV off, no better than no change), and oxynitrides, the interface's own dipole and the other properties are unchecked.", "properties": {"barrier for holes": {"bar": "missed, with an error in a change of 0.63 eV, where 0.5 was allowed and predicting no change gives 1.03", "least_change_taken_as_resolved": "0.65 eV"}}, "failed": {"barrier for electrons": "an error in a change of 1.63 eV, against a bar of 0.50 and 1.60 for predicting no change"}}, "known_limit": "Against 12 measured cases on GaN and SiC, ten of this method's conduction edges were within about 0.8 eV, as often high as low. MgO's was about 3 eV too low, and that of an oxide of Al and Ti 1.5 eV too high. So a change in the barrier for electrons between insulators was no better than predicting none.", "caveats": ["By our own rule, a cell is partly crystallised if its cations' strongest Bragg peak is over half a perfect crystal's. Glassy ones have 0.15 to 0.4 of it, and some lie between.", "The hybrid's gaps of these glasses can miss those of real films by about 2 eV either way. Silica's is 9.9 eV against a measured 8.9 (Afanas'ev and Stesmans, 2000), and MgO's barriers on GaN are 2.3 eV for holes and 0.1 for electrons, against a measured 1.2 and 2.8 (Supardan and colleagues, 2019)."], "quench_ps": 13.8, "partly_crystallised": false, "strongest_bragg_peak_of_the_cations": 0.318, "barriers_ev": {"electrons": 1.197, "holes": 1.058}, "r2scan_gap_at_one_k_point_ev": 2.088, "largest_force_left_ev_angstrom": 0.078, "structure_from_learned_potential": {"lattice_angstrom": [[9.567, 5.524, 0.0], [-9.567, 5.524, 0.0], [0.0, 0.0, 52.429]], "sites_fractional": [["Ga", 0.0008, 0.4996, 0.5333], ["Ga", 0.1639, 0.835, 0.5314], ["Ga", 0.9994, 0.0014, 0.5321], ["Ga", 0.1687, 0.3377, 0.5352], ["Ga", 0.3326, 0.6693, 0.5372], ["Ga", 0.3316, 0.1708, 0.5349], ["Ga", 0.502, 0.5039, 0.5341], ["Ga", 0.6685, 0.8314, 0.5341], ["Ga", 0.4973, 0.9994, 0.5359], ["Ga", 0.6676, 0.3349, 0.5338], ["Ga", 0.8356, 0.6699, 0.5369], ["Ga", 0.8342, 0.1663, 0.5347], ["N", 0.1679, 0.6681, 0.5223], ["N", 0.3341, 0.0051, 0.5229], ["N", 0.1664, 0.1708, 0.5225], ["N", 0.3348, 0.5058, 0.5231], ["N", 0.5001, 0.8336, 0.5241], ["N", 0.5006, 0.3348, 0.5228], ["N", 0.6697, 0.6652, 0.5224], ["N", 0.8313, 0.001, 0.5219], ["N", 0.6653, 0.1648, 0.5237], ["N", 0.8346, 0.5032, 0.5233], ["N", 0.997, 0.8329, 0.5216], ["N", 0.9999, 0.3314, 0.5225], ["Ga", 0.1676, 0.6663, 0.4853], ["Ga", 0.3343, 0.0016, 0.4854], ["Ga", 0.1671, 0.1678, 0.4853], ["Ga", 0.3335, 0.5013, 0.4858], ["Ga", 0.4995, 0.8328, 0.4862], ["Ga", 0.5, 0.3336, 0.4855], ["Ga", 0.6676, 0.6662, 0.4855], ["Ga", 0.8326, 0.0002, 0.4851], ["Ga", 0.6664, 0.1658, 0.4858], ["Ga", 0.8337, 0.5014, 0.4857], ["Ga", 0.9985, 0.8323, 0.4849], ["Ga", 0.0002, 0.3325, 0.4854], ["N", 0.0, 0.5, 0.4734], ["N", 0.1667, 0.8333, 0.4734], ["N", 0.0, 0.0, 0.4734], ["N", 0.1667, 0.3333, 0.4734], ["N", 0.3333, 0.6667, 0.4734], ["N", 0.3333, 0.1667, 0.4734], ["N", 0.5, 0.5, 0.4734], ["N", 0.6667, 0.8333, 0.4734], ["N", 0.5, 0.0, 0.4734], ["N", 0.6667, 0.3333, 0.4734], ["N", 0.8333, 0.6667, 0.4734], ["N", 0.8333, 0.1667, 0.4734], ["Ga", 0.0, 0.5, 0.4361], ["Ga", 0.1667, 0.8333, 0.4361], ["Ga", 0.0, 0.0, 0.4361], ["Ga", 0.1667, 0.3333, 0.4361], ["Ga", 0.3333, 0.6667, 0.4361], ["Ga", 0.3333, 0.1667, 0.4361], ["Ga", 0.5, 0.5, 0.4361], ["Ga", 0.6667, 0.8333, 0.4361], ["Ga", 0.5, 0.0, 0.4361], ["Ga", 0.6667, 0.3333, 0.4361], ["Ga", 0.8333, 0.6667, 0.4361], ["Ga", 0.8333, 0.1667, 0.4361], ["N", 0.1667, 0.6667, 0.4239], ["N", 0.3333, 1.0, 0.4239], ["N", 0.1667, 0.1667, 0.4239], ["N", 0.3333, 0.5, 0.4239], ["N", 0.5, 0.8333, 0.4239], ["N", 0.5, 0.3333, 0.4239], ["N", 0.6667, 0.6667, 0.4239], ["N", 0.8333, 1.0, 0.4239], ["N", 0.6667, 0.1667, 0.4239], ["N", 0.8333, 0.5, 0.4239], ["N", 0.0, 0.8333, 0.4239], ["N", 1.0, 0.3333, 0.4239], ["Ga", 0.1667, 0.6667, 0.3865], ["Ga", 0.3333, 1.0, 0.3865], ["Ga", 0.1667, 0.1667, 0.3865], ["Ga", 0.3333, 0.5, 0.3865], ["Ga", 0.5, 0.8333, 0.3865], ["Ga", 0.5, 0.3333, 0.3865], ["Ga", 0.6667, 0.6667, 0.3865], ["Ga", 0.8333, 1.0, 0.3865], ["Ga", 0.6667, 0.1667, 0.3865], ["Ga", 0.8333, 0.5, 0.3865], ["Ga", 0.0, 0.8333, 0.3865], ["Ga", 1.0, 0.3333, 0.3865], ["N", 0.0, 0.5, 0.3743], ["N", 0.1667, 0.8333, 0.3743], ["N", 0.0, 0.0, 0.3743], ["N", 0.1667, 0.3333, 0.3743], ["N", 0.3333, 0.6667, 0.3743], ["N", 0.3333, 0.1667, 0.3743], ["N", 0.5, 0.5, 0.3743], ["N", 0.6667, 0.8333, 0.3743], ["N", 0.5, 0.0, 0.3743], ["N", 0.6667, 0.3333, 0.3743], ["N", 0.8333, 0.6667, 0.3743], ["N", 0.8333, 0.1667, 0.3743], ["Ga", 0.0, 0.5, 0.337], ["Ga", 0.1667, 0.8333, 0.337], ["Ga", 0.0, 0.0, 0.337], ["Ga", 0.1667, 0.3333, 0.337], ["Ga", 0.3333, 0.6667, 0.337], ["Ga", 0.3333, 0.1667, 0.337], ["Ga", 0.5, 0.5, 0.337], ["Ga", 0.6667, 0.8333, 0.337], ["Ga", 0.5, 0.0, 0.337], ["Ga", 0.6667, 0.3333, 0.337], ["Ga", 0.8333, 0.6667, 0.337], ["Ga", 0.8333, 0.1667, 0.337], ["N", 0.1667, 0.6667, 0.3248], ["N", 0.3333, 1.0, 0.3248], ["N", 0.1667, 0.1667, 0.3248], ["N", 0.3333, 0.5, 0.3248], ["N", 0.5, 0.8333, 0.3248], ["N", 0.5, 0.3333, 0.3248], ["N", 0.6667, 0.6667, 0.3248], ["N", 0.8333, 1.0, 0.3248], ["N", 0.6667, 0.1667, 0.3248], ["N", 0.8333, 0.5, 0.3248], ["N", 0.0, 0.8333, 0.3248], ["N", 1.0, 0.3333, 0.3248], ["H", 0.3333, 1.0, 0.3053], ["H", 0.1667, 0.1667, 0.3053], ["H", 0.3333, 0.5, 0.3053], ["H", 0.5, 0.8333, 0.3053], ["H", 0.6667, 0.6667, 0.3053], ["H", 0.6667, 0.1667, 0.3053], ["H", 0.8333, 0.5, 0.3053], ["H", 0.0, 0.8333, 0.3053], ["H", 1.0, 0.3333, 0.3053], ["Ga", 0.0017, 0.5055, 0.9993], ["Ga", 0.1701, 0.8394, 0.0009], ["Ga", 0.9964, 0.0047, 0.9992], ["Ga", 0.1679, 0.3447, 0.0006], ["Ga", 0.3356, 0.6756, 0.0017], ["Ga", 0.3316, 0.1694, 0.0002], ["Ga", 0.4999, 0.5067, 0.9998], ["Ga", 0.6661, 0.8396, 0.9984], ["Ga", 0.5004, 0.0071, 0.001], ["Ga", 0.6669, 0.3371, 0.0008], ["Ga", 0.8379, 0.6746, 0.9998], ["Ga", 0.8304, 0.1687, 0.0012], ["N", 0.1665, 0.6706, 0.0127], ["N", 0.3338, 0.0054, 0.0132], ["N", 0.1654, 0.174, 0.0112], ["N", 0.3367, 0.5078, 0.0135], ["N", 0.5025, 0.8411, 0.0129], ["N", 0.4986, 0.3384, 0.0114], ["N", 0.6692, 0.6723, 0.011], ["N", 0.8309, 0.0027, 0.0128], ["N", 0.6659, 0.1715, 0.0135], ["N", 0.834, 0.5053, 0.0118], ["N", 0.0032, 0.8414, 0.0123], ["N", 0.9973, 0.3376, 0.012], ["Ga", 0.1666, 0.6669, 0.0497], ["Ga", 0.3336, 0.0004, 0.0499], ["Ga", 0.166, 0.1673, 0.0489], ["Ga", 0.3342, 0.501, 0.0499], ["Ga", 0.5012, 0.8346, 0.0496], ["Ga", 0.4998, 0.334, 0.0491], ["Ga", 0.6672, 0.6679, 0.0488], ["Ga", 0.8327, 0.9997, 0.0494], ["Ga", 0.6665, 0.1668, 0.05], ["Ga", 0.8338, 0.5008, 0.0492], ["Ga", 0.0005, 0.8347, 0.0493], ["Ga", 0.9995, 0.334, 0.0494], ["N", 0.0, 0.5, 0.0617], ["N", 0.1667, 0.8333, 0.0617], ["N", 0.0, 0.0, 0.0617], ["N", 0.1667, 0.3333, 0.0617], ["N", 0.3333, 0.6667, 0.0617], ["N", 0.3333, 0.1667, 0.0617], ["N", 0.5, 0.5, 0.0617], ["N", 0.6667, 0.8333, 0.0617], ["N", 0.5, 0.0, 0.0617], ["N", 0.6667, 0.3333, 0.0617], ["N", 0.8333, 0.6667, 0.0617], ["N", 0.8333, 0.1667, 0.0617], ["Ga", 0.0, 0.5, 0.0991], ["Ga", 0.1667, 0.8333, 0.0991], ["Ga", 0.0, 0.0, 0.0991], ["Ga", 0.1667, 0.3333, 0.0991], ["Ga", 0.3333, 0.6667, 0.0991], ["Ga", 0.3333, 0.1667, 0.0991], ["Ga", 0.5, 0.5, 0.0991], ["Ga", 0.6667, 0.8333, 0.0991], ["Ga", 0.5, 0.0, 0.0991], ["Ga", 0.6667, 0.3333, 0.0991], ["Ga", 0.8333, 0.6667, 0.0991], ["Ga", 0.8333, 0.1667, 0.0991], ["N", 0.1667, 0.6667, 0.1113], ["N", 0.3333, 1.0, 0.1113], ["N", 0.1667, 0.1667, 0.1113], ["N", 0.3333, 0.5, 0.1113], ["N", 0.5, 0.8333, 0.1113], ["N", 0.5, 0.3333, 0.1113], ["N", 0.6667, 0.6667, 0.1113], ["N", 0.8333, 1.0, 0.1113], ["N", 0.6667, 0.1667, 0.1113], ["N", 0.8333, 0.5, 0.1113], ["N", 0.0, 0.8333, 0.1113], ["N", 1.0, 0.3333, 0.1113], ["Ga", 0.1667, 0.6667, 0.1486], ["Ga", 0.3333, 1.0, 0.1486], ["Ga", 0.1667, 0.1667, 0.1486], ["Ga", 0.3333, 0.5, 0.1486], ["Ga", 0.5, 0.8333, 0.1486], ["Ga", 0.5, 0.3333, 0.1486], ["Ga", 0.6667, 0.6667, 0.1486], ["Ga", 0.8333, 1.0, 0.1486], ["Ga", 0.6667, 0.1667, 0.1486], ["Ga", 0.8333, 0.5, 0.1486], ["Ga", 0.0, 0.8333, 0.1486], ["Ga", 1.0, 0.3333, 0.1486], ["N", 0.0, 0.5, 0.1608], ["N", 0.1667, 0.8333, 0.1608], ["N", 0.0, 0.0, 0.1608], ["N", 0.1667, 0.3333, 0.1608], ["N", 0.3333, 0.6667, 0.1608], ["N", 0.3333, 0.1667, 0.1608], ["N", 0.5, 0.5, 0.1608], ["N", 0.6667, 0.8333, 0.1608], ["N", 0.5, 0.0, 0.1608], ["N", 0.6667, 0.3333, 0.1608], ["N", 0.8333, 0.6667, 0.1608], ["N", 0.8333, 0.1667, 0.1608], ["Ga", 0.0, 0.5, 0.1981], ["Ga", 0.1667, 0.8333, 0.1981], ["Ga", 0.0, 0.0, 0.1981], ["Ga", 0.1667, 0.3333, 0.1981], ["Ga", 0.3333, 0.6667, 0.1981], ["Ga", 0.3333, 0.1667, 0.1981], ["Ga", 0.5, 0.5, 0.1981], ["Ga", 0.6667, 0.8333, 0.1981], ["Ga", 0.5, 0.0, 0.1981], ["Ga", 0.6667, 0.3333, 0.1981], ["Ga", 0.8333, 0.6667, 0.1981], ["Ga", 0.8333, 0.1667, 0.1981], ["N", 0.1667, 0.6667, 0.2104], ["N", 0.3333, 1.0, 0.2104], ["N", 0.1667, 0.1667, 0.2104], ["N", 0.3333, 0.5, 0.2104], ["N", 0.5, 0.8333, 0.2104], ["N", 0.5, 0.3333, 0.2104], ["N", 0.6667, 0.6667, 0.2104], ["N", 0.8333, 1.0, 0.2104], ["N", 0.6667, 0.1667, 0.2104], ["N", 0.8333, 0.5, 0.2104], ["N", 0.0, 0.8333, 0.2104], ["N", 1.0, 0.3333, 0.2104], ["H", 0.3333, 1.0, 0.2298], ["H", 0.1667, 0.1667, 0.2298], ["H", 0.3333, 0.5, 0.2298], ["H", 0.5, 0.8333, 0.2298], ["H", 0.6667, 0.6667, 0.2298], ["H", 0.6667, 0.1667, 0.2298], ["H", 0.8333, 0.5, 0.2298], ["H", 0.0, 0.8333, 0.2298], ["H", 1.0, 0.3333, 0.2298], ["O", 0.1638, 0.4535, 0.7156], ["O", 0.8832, 0.5871, 0.9177], ["Nb", 0.3202, 0.2215, 0.7592], ["Nb", 0.8469, 0.1442, 0.6049], ["O", 0.7359, 0.95, 0.6078], ["Nb", 0.4494, 0.1685, 0.8893], ["O", 0.3095, 0.1314, 0.9656], ["O", 0.304, 0.0414, 0.761], ["O", 0.1565, 0.4634, 0.7705], ["O", 0.0925, 0.1508, 0.8826], ["O", 0.7029, 0.8133, 0.5675], ["Nb", 0.6672, 0.5425, 0.8488], ["O", 0.3599, 0.7022, 0.9666], ["O", 0.8284, 0.5065, 0.6132], ["O", 0.1475, 0.2104, 0.7654], ["O", 0.1821, 0.8434, 0.9654], ["O", 0.3443, 0.1414, 0.8556], ["O", 0.4908, 0.498, 0.5694], ["O", 0.656, 0.8543, 0.9637], ["Nb", 0.0789, 0.3102, 0.7445], ["O", 0.3045, 0.3688, 0.8311], ["O", 0.1416, 0.6398, 0.9131], ["O", 0.4961, 0.0164, 0.9655], ["O", 0.4939, 0.1509, 0.9247], ["O", 0.4321, 0.3379, 0.887], ["Nb", 0.1812, 0.3401, 0.6917], ["O", 0.9278, 0.4814, 0.8675], ["Nb", 0.6778, 0.3427, 0.6033], ["Nb", 0.0509, 0.9747, 0.8988], ["Nb", 0.8434, 0.0125, 0.9396], ["O", 0.4052, 0.6797, 0.9196], ["O", 0.1724, 0.5587, 0.8349], ["O", 0.1097, 0.8059, 0.8232], ["Nb", 0.3723, 0.258, 0.8226], ["O", 0.8602, 0.6936, 0.5723], ["O", 0.3674, 0.9659, 0.8818], ["O", 0.0992, 0.197, 0.7146], ["Nb", 0.2539, 0.3157, 0.8919], ["Nb", 0.8066, 0.4393, 0.8943], ["O", 0.2587, 0.1088, 0.9114], ["O", 0.5674, 0.3675, 0.8338], ["O", 0.0822, 0.3085, 0.6609], ["Nb", 0.2974, 0.0078, 0.9411], ["O", 0.2995, 0.4763, 0.6132], ["Nb", 0.2906, 0.8491, 0.5886], ["Nb", 0.1421, 0.492, 0.5924], ["O", 0.3218, 0.2064, 0.5695], ["O", 0.8459, 0.6268, 0.8361], ["Nb", 0.0088, 0.6827, 0.9453], ["O", 0.7123, 0.1985, 0.6158], ["Nb", 0.3635, 0.3581, 0.59], ["O", 0.376, 0.6327, 0.8086], ["O", 0.0156, 0.4813, 0.5679], ["O", 0.1973, 0.373, 0.5704], ["Nb", 0.1874, 0.9068, 0.7867], ["Nb", 0.1297, 0.0222, 0.6253], ["Nb", 0.2615, 0.9361, 0.8472], ["O", 0.5581, 0.6244, 0.8447], ["Nb", 0.0258, 0.6223, 0.8392], ["O", 0.2374, 0.7606, 0.7803], ["Nb", 0.3593, 0.5846, 0.8445], ["O", 0.1857, 0.4209, 0.9684], ["O", 0.7023, 0.5298, 0.8827], ["O", 0.958, 0.0019, 0.9654], ["O", 0.1732, 0.7428, 0.8648], ["O", 0.3881, 0.3164, 0.7314], ["O", 0.4322, 0.3142, 0.7885], ["O", 0.305, 0.6786, 0.5728], ["O", 0.88, 0.6962, 0.9651], ["O", 0.0268, 0.8507, 0.7743], ["O", 0.3879, 0.9422, 0.8271], ["Ga", 0.505, 0.8613, 0.9475], ["O", 0.4524, 0.9719, 0.5709], ["O", 0.2636, 0.3816, 0.9241], ["O", 0.9623, 0.1696, 0.9258], ["O", 0.0099, 0.3395, 0.611], ["O", 0.9882, 0.9896, 0.567], ["O", 0.0552, 0.8971, 0.8698], ["O", 0.2561, 0.4557, 0.8732], ["O", 0.1063, 0.8733, 0.9245], ["O", 0.3654, 0.8822, 0.927], ["O", 0.9829, 0.067, 0.6121], ["O", 0.158, 0.8373, 0.567], ["O", 0.9675, 0.8259, 0.6131], ["O", 0.4767, 0.5182, 0.9645], ["Nb", 0.6777, 0.1843, 0.9446], ["Nb", 0.3384, 0.5339, 0.9482], ["O", 0.8698, 0.9001, 0.9126], ["O", 0.8423, 0.1595, 0.5705], ["O", 0.5182, 0.3535, 0.6098], ["O", 0.7963, 0.3089, 0.9192], ["O", 0.8036, 0.1576, 0.9661], ["Nb", 0.1973, 0.5938, 0.7955], ["Ga", 0.9641, 0.6691, 0.5984], ["Ga", 0.2456, 0.3612, 0.6421], ["O", 0.2362, 0.0675, 0.8122], ["O", 0.006, 0.5492, 0.8062], ["O", 0.1155, 0.0078, 0.6574], ["O", 0.634, 0.2666, 0.8805], ["O", 0.0157, 0.5481, 0.9648], ["Nb", 0.8536, 0.8791, 0.5896], ["O", 0.1293, 0.6613, 0.6062], ["O", 0.6774, 0.3325, 0.5689], ["O", 0.9034, 0.2414, 0.7464], ["Nb", 0.3026, 0.7547, 0.8981], ["O", 0.3998, 0.7264, 0.867], ["O", 0.2528, 0.225, 0.6214], ["O", 0.3466, 0.4002, 0.672], ["O", 0.6588, 0.0091, 0.9279], ["O", 0.264, 0.9569, 0.6138], ["O", 0.6675, 0.3121, 0.9662]]}, "structure_after_r2scan": {"lattice_angstrom": [[9.567, 5.524, 0.0], [-9.567, 5.524, 0.0], [0.0, 0.0, 52.429]], "sites_fractional": [["Ga", 0.0014, 0.4976, 0.5342], ["Ga", 0.1638, 0.8327, 0.5322], ["Ga", 0.9995, 0.9997, 0.5326], ["Ga", 0.1686, 0.3359, 0.5356], ["Ga", 0.3324, 0.6669, 0.5376], ["Ga", 0.3317, 0.1692, 0.5353], ["Ga", 0.5019, 0.5018, 0.5347], ["Ga", 0.6693, 0.8297, 0.5346], ["Ga", 0.4968, 0.9971, 0.5362], ["Ga", 0.6678, 0.3331, 0.5343], ["Ga", 0.8357, 0.6681, 0.5372], ["Ga", 0.8341, 0.1642, 0.5354], ["N", 0.1682, 0.6662, 0.5226], ["N", 0.3335, 0.003, 0.5231], ["N", 0.1665, 0.1692, 0.5227], ["N", 0.3348, 0.5037, 0.5233], ["N", 0.5005, 0.8316, 0.5243], ["N", 0.5008, 0.3331, 0.523], ["N", 0.6696, 0.6631, 0.5226], ["N", 0.8317, 0.9995, 0.5222], ["N", 0.6653, 0.163, 0.524], ["N", 0.8353, 0.5013, 0.5236], ["N", 0.9975, 0.8315, 0.5218], ["N", 0.9997, 0.3296, 0.5228], ["Ga", 0.1675, 0.6661, 0.4855], ["Ga", 0.3341, 0.0013, 0.4857], ["Ga", 0.167, 0.1678, 0.4855], ["Ga", 0.3336, 0.5012, 0.4861], ["Ga", 0.4996, 0.8325, 0.4864], ["Ga", 0.5, 0.3335, 0.4857], ["Ga", 0.6675, 0.6659, 0.4857], ["Ga", 0.8327, 0.0001, 0.4853], ["Ga", 0.6664, 0.1656, 0.4861], ["Ga", 0.8339, 0.5012, 0.486], ["Ga", 0.9987, 0.8322, 0.4851], ["Ga", 0.0002, 0.3324, 0.4857], ["N", 0.0, 0.5, 0.4734], ["N", 0.1667, 0.8333, 0.4734], ["N", 0.0, 0.0, 0.4734], ["N", 0.1667, 0.3333, 0.4734], ["N", 0.3333, 0.6667, 0.4734], ["N", 0.3333, 0.1667, 0.4734], ["N", 0.5, 0.5, 0.4734], ["N", 0.6667, 0.8333, 0.4734], ["N", 0.5, 0.0, 0.4734], ["N", 0.6667, 0.3333, 0.4734], ["N", 0.8333, 0.6667, 0.4734], ["N", 0.8333, 0.1667, 0.4734], ["Ga", 0.0, 0.5, 0.4361], ["Ga", 0.1667, 0.8333, 0.4361], ["Ga", 0.0, 0.0, 0.4361], ["Ga", 0.1667, 0.3333, 0.4361], ["Ga", 0.3333, 0.6667, 0.4361], ["Ga", 0.3333, 0.1667, 0.4361], ["Ga", 0.5, 0.5, 0.4361], ["Ga", 0.6667, 0.8333, 0.4361], ["Ga", 0.5, 0.0, 0.4361], ["Ga", 0.6667, 0.3333, 0.4361], ["Ga", 0.8333, 0.6667, 0.4361], ["Ga", 0.8333, 0.1667, 0.4361], ["N", 0.1667, 0.6667, 0.4239], ["N", 0.3333, 1.0, 0.4239], ["N", 0.1667, 0.1667, 0.4239], ["N", 0.3333, 0.5, 0.4239], ["N", 0.5, 0.8333, 0.4239], ["N", 0.5, 0.3333, 0.4239], ["N", 0.6667, 0.6667, 0.4239], ["N", 0.8333, 1.0, 0.4239], ["N", 0.6667, 0.1667, 0.4239], ["N", 0.8333, 0.5, 0.4239], ["N", 0.0, 0.8333, 0.4239], ["N", 1.0, 0.3333, 0.4239], ["Ga", 0.1667, 0.6667, 0.3865], ["Ga", 0.3333, 1.0, 0.3865], ["Ga", 0.1667, 0.1667, 0.3865], ["Ga", 0.3333, 0.5, 0.3865], ["Ga", 0.5, 0.8333, 0.3865], ["Ga", 0.5, 0.3333, 0.3865], ["Ga", 0.6667, 0.6667, 0.3865], ["Ga", 0.8333, 1.0, 0.3865], ["Ga", 0.6667, 0.1667, 0.3865], ["Ga", 0.8333, 0.5, 0.3865], ["Ga", 0.0, 0.8333, 0.3865], ["Ga", 1.0, 0.3333, 0.3865], ["N", 0.0, 0.5, 0.3743], ["N", 0.1667, 0.8333, 0.3743], ["N", 0.0, 0.0, 0.3743], ["N", 0.1667, 0.3333, 0.3743], ["N", 0.3333, 0.6667, 0.3743], ["N", 0.3333, 0.1667, 0.3743], ["N", 0.5, 0.5, 0.3743], ["N", 0.6667, 0.8333, 0.3743], ["N", 0.5, 0.0, 0.3743], ["N", 0.6667, 0.3333, 0.3743], ["N", 0.8333, 0.6667, 0.3743], ["N", 0.8333, 0.1667, 0.3743], ["Ga", 0.0, 0.5, 0.337], ["Ga", 0.1667, 0.8333, 0.337], ["Ga", 0.0, 0.0, 0.337], ["Ga", 0.1667, 0.3333, 0.337], ["Ga", 0.3333, 0.6667, 0.337], ["Ga", 0.3333, 0.1667, 0.337], ["Ga", 0.5, 0.5, 0.337], ["Ga", 0.6667, 0.8333, 0.337], ["Ga", 0.5, 0.0, 0.337], ["Ga", 0.6667, 0.3333, 0.337], ["Ga", 0.8333, 0.6667, 0.337], ["Ga", 0.8333, 0.1667, 0.337], ["N", 0.1667, 0.6667, 0.3248], ["N", 0.3333, 1.0, 0.3248], ["N", 0.1667, 0.1667, 0.3248], ["N", 0.3333, 0.5, 0.3248], ["N", 0.5, 0.8333, 0.3248], ["N", 0.5, 0.3333, 0.3248], ["N", 0.6667, 0.6667, 0.3248], ["N", 0.8333, 1.0, 0.3248], ["N", 0.6667, 0.1667, 0.3248], ["N", 0.8333, 0.5, 0.3248], ["N", 0.0, 0.8333, 0.3248], ["N", 1.0, 0.3333, 0.3248], ["H", 0.3333, 1.0, 0.3053], ["H", 0.1667, 0.1667, 0.3053], ["H", 0.3333, 0.5, 0.3053], ["H", 0.5, 0.8333, 0.3053], ["H", 0.6667, 0.6667, 0.3053], ["H", 0.6667, 0.1667, 0.3053], ["H", 0.8333, 0.5, 0.3053], ["H", 0.0, 0.8333, 0.3053], ["H", 1.0, 0.3333, 0.3053], ["Ga", 0.0001, 0.4995, 0.0001], ["Ga", 0.1687, 0.8328, 0.0007], ["Ga", 0.995, 0.9994, 0.9992], ["Ga", 0.1665, 0.3376, 0.0002], ["Ga", 0.3345, 0.668, 0.0004], ["Ga", 0.3295, 0.1618, 0.9989], ["Ga", 0.499, 0.5007, 0.9996], ["Ga", 0.6656, 0.8341, 0.9989], ["Ga", 0.4977, 0.0003, 0.0011], ["Ga", 0.6644, 0.3305, 0.0003], ["Ga", 0.8373, 0.669, 0.9997], ["Ga", 0.8289, 0.1632, 0.001], ["N", 0.1669, 0.6652, 0.0126], ["N", 0.3321, 0.0002, 0.0129], ["N", 0.1655, 0.168, 0.0108], ["N", 0.335, 0.502, 0.013], ["N", 0.4998, 0.8346, 0.0126], ["N", 0.4961, 0.3312, 0.011], ["N", 0.6685, 0.6668, 0.011], ["N", 0.8303, 0.9984, 0.0129], ["N", 0.664, 0.1654, 0.0133], ["N", 0.8315, 0.4987, 0.0118], ["N", 0.0027, 0.8364, 0.0121], ["N", 0.9968, 0.3317, 0.0119], ["Ga", 0.1671, 0.6666, 0.0496], ["Ga", 0.3333, 0.0001, 0.0497], ["Ga", 0.1664, 0.1667, 0.0487], ["Ga", 0.3338, 0.5006, 0.0496], ["Ga", 0.5004, 0.8336, 0.0494], ["Ga", 0.4991, 0.3329, 0.0489], ["Ga", 0.6671, 0.6671, 0.0488], ["Ga", 0.8327, 0.9994, 0.0495], ["Ga", 0.6663, 0.1663, 0.0499], ["Ga", 0.8331, 0.5, 0.0492], ["Ga", 0.0005, 0.8342, 0.0492], ["Ga", 0.9995, 0.3331, 0.0493], ["N", 0.0, 0.5, 0.0617], ["N", 0.1667, 0.8333, 0.0617], ["N", 0.0, 0.0, 0.0617], ["N", 0.1667, 0.3333, 0.0617], ["N", 0.3333, 0.6667, 0.0617], ["N", 0.3333, 0.1667, 0.0617], ["N", 0.5, 0.5, 0.0617], ["N", 0.6667, 0.8333, 0.0617], ["N", 0.5, 0.0, 0.0617], ["N", 0.6667, 0.3333, 0.0617], ["N", 0.8333, 0.6667, 0.0617], ["N", 0.8333, 0.1667, 0.0617], ["Ga", 0.0, 0.5, 0.0991], ["Ga", 0.1667, 0.8333, 0.0991], ["Ga", 0.0, 0.0, 0.0991], ["Ga", 0.1667, 0.3333, 0.0991], ["Ga", 0.3333, 0.6667, 0.0991], ["Ga", 0.3333, 0.1667, 0.0991], ["Ga", 0.5, 0.5, 0.0991], ["Ga", 0.6667, 0.8333, 0.0991], ["Ga", 0.5, 0.0, 0.0991], ["Ga", 0.6667, 0.3333, 0.0991], ["Ga", 0.8333, 0.6667, 0.0991], ["Ga", 0.8333, 0.1667, 0.0991], ["N", 0.1667, 0.6667, 0.1113], ["N", 0.3333, 1.0, 0.1113], ["N", 0.1667, 0.1667, 0.1113], ["N", 0.3333, 0.5, 0.1113], ["N", 0.5, 0.8333, 0.1113], ["N", 0.5, 0.3333, 0.1113], ["N", 0.6667, 0.6667, 0.1113], ["N", 0.8333, 1.0, 0.1113], ["N", 0.6667, 0.1667, 0.1113], ["N", 0.8333, 0.5, 0.1113], ["N", 0.0, 0.8333, 0.1113], ["N", 1.0, 0.3333, 0.1113], ["Ga", 0.1667, 0.6667, 0.1486], ["Ga", 0.3333, 1.0, 0.1486], ["Ga", 0.1667, 0.1667, 0.1486], ["Ga", 0.3333, 0.5, 0.1486], ["Ga", 0.5, 0.8333, 0.1486], ["Ga", 0.5, 0.3333, 0.1486], ["Ga", 0.6667, 0.6667, 0.1486], ["Ga", 0.8333, 1.0, 0.1486], ["Ga", 0.6667, 0.1667, 0.1486], ["Ga", 0.8333, 0.5, 0.1486], ["Ga", 0.0, 0.8333, 0.1486], ["Ga", 1.0, 0.3333, 0.1486], ["N", 0.0, 0.5, 0.1608], ["N", 0.1667, 0.8333, 0.1608], ["N", 0.0, 0.0, 0.1608], ["N", 0.1667, 0.3333, 0.1608], ["N", 0.3333, 0.6667, 0.1608], ["N", 0.3333, 0.1667, 0.1608], ["N", 0.5, 0.5, 0.1608], ["N", 0.6667, 0.8333, 0.1608], ["N", 0.5, 0.0, 0.1608], ["N", 0.6667, 0.3333, 0.1608], ["N", 0.8333, 0.6667, 0.1608], ["N", 0.8333, 0.1667, 0.1608], ["Ga", 0.0, 0.5, 0.1981], ["Ga", 0.1667, 0.8333, 0.1981], ["Ga", 0.0, 0.0, 0.1981], ["Ga", 0.1667, 0.3333, 0.1981], ["Ga", 0.3333, 0.6667, 0.1981], ["Ga", 0.3333, 0.1667, 0.1981], ["Ga", 0.5, 0.5, 0.1981], ["Ga", 0.6667, 0.8333, 0.1981], ["Ga", 0.5, 0.0, 0.1981], ["Ga", 0.6667, 0.3333, 0.1981], ["Ga", 0.8333, 0.6667, 0.1981], ["Ga", 0.8333, 0.1667, 0.1981], ["N", 0.1667, 0.6667, 0.2104], ["N", 0.3333, 1.0, 0.2104], ["N", 0.1667, 0.1667, 0.2104], ["N", 0.3333, 0.5, 0.2104], ["N", 0.5, 0.8333, 0.2104], ["N", 0.5, 0.3333, 0.2104], ["N", 0.6667, 0.6667, 0.2104], ["N", 0.8333, 1.0, 0.2104], ["N", 0.6667, 0.1667, 0.2104], ["N", 0.8333, 0.5, 0.2104], ["N", 0.0, 0.8333, 0.2104], ["N", 1.0, 0.3333, 0.2104], ["H", 0.3333, 1.0, 0.2298], ["H", 0.1667, 0.1667, 0.2298], ["H", 0.3333, 0.5, 0.2298], ["H", 0.5, 0.8333, 0.2298], ["H", 0.6667, 0.6667, 0.2298], ["H", 0.6667, 0.1667, 0.2298], ["H", 0.8333, 0.5, 0.2298], ["H", 0.0, 0.8333, 0.2298], ["H", 1.0, 0.3333, 0.2298], ["O", 0.1487, 0.3972, 0.7173], ["O", 0.8786, 0.5698, 0.9185], ["Nb", 0.2222, 0.1259, 0.7542], ["Nb", 0.842, 0.1357, 0.6056], ["O", 0.735, 0.9426, 0.6081], ["Nb", 0.4322, 0.1186, 0.8849], ["O", 0.3064, 0.1096, 0.9641], ["O", 0.1974, 0.9462, 0.7583], ["O", 0.1034, 0.3827, 0.7711], ["O", 0.0775, 0.1127, 0.883], ["O", 0.7051, 0.8098, 0.5677], ["Nb", 0.6044, 0.4327, 0.8518], ["O", 0.3615, 0.6771, 0.9652], ["O", 0.8302, 0.501, 0.6132], ["O", 0.0568, 0.1187, 0.7615], ["O", 0.1857, 0.8233, 0.9655], ["O", 0.3133, 0.0744, 0.853], ["O", 0.489, 0.4926, 0.5698], ["O", 0.6541, 0.8428, 0.9643], ["Nb", 0.0092, 0.2474, 0.7413], ["O", 0.2549, 0.2924, 0.8298], ["O", 0.1313, 0.6197, 0.9152], ["O", 0.4847, 0.9965, 0.9651], ["O", 0.4853, 0.1202, 0.9215], ["O", 0.416, 0.2938, 0.8783], ["Nb", 0.1697, 0.2787, 0.6951], ["O", 0.9184, 0.4344, 0.8721], ["Nb", 0.6775, 0.3386, 0.6038], ["Nb", 0.0383, 0.9379, 0.8983], ["Nb", 0.8397, 0.9984, 0.9395], ["O", 0.381, 0.6306, 0.9164], ["O", 0.1368, 0.4915, 0.8351], ["O", 0.0562, 0.726, 0.8246], ["Nb", 0.3183, 0.1829, 0.8187], ["O", 0.8611, 0.6882, 0.5725], ["O", 0.3536, 0.9157, 0.8798], ["O", 0.0079, 0.1355, 0.7113], ["Nb", 0.246, 0.2736, 0.8913], ["Nb", 0.7911, 0.4206, 0.896], ["O", 0.2569, 0.079, 0.9079], ["O", 0.5101, 0.2843, 0.8273], ["O", 0.0853, 0.2782, 0.6631], ["Nb", 0.2978, 0.9848, 0.9401], ["O", 0.294, 0.4622, 0.6147], ["Nb", 0.2914, 0.8404, 0.5891], ["Nb", 0.1405, 0.4826, 0.5936], ["O", 0.3207, 0.2015, 0.5698], ["O", 0.7852, 0.512, 0.8398], ["Nb", 0.0097, 0.6634, 0.9456], ["O", 0.7094, 0.1922, 0.6159], ["Nb", 0.3626, 0.3525, 0.5908], ["O", 0.3335, 0.567, 0.8071], ["O", 0.0166, 0.4774, 0.5686], ["O", 0.1959, 0.3679, 0.5708], ["Nb", 0.1093, 0.8165, 0.787], ["Nb", 0.1301, 0.0142, 0.6257], ["Nb", 0.2249, 0.8677, 0.8456], ["O", 0.5164, 0.534, 0.8445], ["Nb", 0.988, 0.5466, 0.8406], ["O", 0.168, 0.6778, 0.7802], ["Nb", 0.3338, 0.5308, 0.8432], ["O", 0.1834, 0.393, 0.9666], ["O", 0.671, 0.4882, 0.8863], ["O", 0.9571, 0.9935, 0.9655], ["O", 0.147, 0.684, 0.8651], ["O", 0.2718, 0.2119, 0.7231], ["O", 0.338, 0.2209, 0.7824], ["O", 0.3069, 0.6729, 0.5732], ["O", 0.8839, 0.683, 0.9654], ["O", 0.9394, 0.7511, 0.7793], ["O", 0.3428, 0.8598, 0.8254], ["Ga", 0.5, 0.8432, 0.9481], ["O", 0.4495, 0.9662, 0.5709], ["O", 0.2853, 0.3445, 0.9238], ["O", 0.9529, 0.1563, 0.9253], ["O", 0.007, 0.3313, 0.6117], ["O", 0.9904, 0.9859, 0.5673], ["O", 0.031, 0.8448, 0.8707], ["O", 0.2376, 0.4094, 0.8734], ["O", 0.1055, 0.855, 0.9253], ["O", 0.3613, 0.8508, 0.9262], ["O", 0.9806, 0.057, 0.6124], ["O", 0.1561, 0.8269, 0.5676], ["O", 0.9673, 0.8178, 0.6134], ["O", 0.4789, 0.5015, 0.9642], ["Nb", 0.6627, 0.1613, 0.9449], ["Nb", 0.3362, 0.5025, 0.9465], ["O", 0.865, 0.8807, 0.9139], ["O", 0.8408, 0.1536, 0.5711], ["O", 0.519, 0.3518, 0.6102], ["O", 0.7703, 0.2806, 0.9186], ["O", 0.7949, 0.144, 0.9662], ["Nb", 0.1467, 0.5158, 0.7954], ["Ga", 0.9667, 0.6634, 0.5984], ["Ga", 0.2481, 0.3453, 0.6444], ["O", 0.1832, 0.9794, 0.8123], ["O", 0.9572, 0.4638, 0.8081], ["O", 0.1178, 0.0051, 0.658], ["O", 0.6145, 0.2397, 0.8749], ["O", 0.013, 0.5278, 0.9653], ["Nb", 0.856, 0.8745, 0.59], ["O", 0.1306, 0.6533, 0.6069], ["O", 0.6772, 0.328, 0.5694], ["O", 0.8441, 0.2211, 0.7415], ["Nb", 0.2876, 0.7144, 0.8973], ["O", 0.3788, 0.6771, 0.864], ["O", 0.254, 0.2144, 0.6212], ["O", 0.3399, 0.358, 0.674], ["O", 0.6516, 0.9886, 0.9282], ["O", 0.2614, 0.9453, 0.6142], ["O", 0.652, 0.2908, 0.966]]}, "definitions": "The barrier for holes is the channel's valence edge less the insulator's, and that for electrons is the insulator's conduction edge less the channel's. By our own rule, the glass's valence edge passes over one filled level for every 20 anions, which in oxides usually puts it 0.2 to 0.7 eV under the highest, and with nitrogen can put it further. Its conduction edge passes over up to as many empty levels that are spread over fewer than ten atoms.", "run_times": ["r²SCAN and HSE06 on the channel's crystal (4 atoms): 11 s on 16 vCPUs (Intel Xeon).", "melt, quench and vibrations of the glass with PET-MAD, 6 runs (102 atoms): 2,081 to 2,597 s each on 4 vCPUs (AMD EPYC).", "r²SCAN relaxation of the glass in the DFT code, 6 runs (102 atoms): 242 to 1,016 s each on 16 vCPUs (AMD EPYC, Intel Xeon).", "levels of the glass in the DFT code, once with HSE06 and twice with dielectric-dependent PBE0, 6 runs (102 atoms): 358 to 429 s each on 16 vCPUs (AMD EPYC).", "melt and quench of the insulator on the channel with PET-MAD, 10 runs (279 atoms): 585 to 1,452 s each on 16 vCPUs (AMD EPYC, Intel Xeon).", "r²SCAN relaxation of the stack in the DFT code, 10 runs (369 atoms): 603 to 1,442 s each on 16 vCPUs (Intel Xeon)."]}